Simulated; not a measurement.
{"formula": "CaScAu4", "space_group": "P4/mmm", "property": "electric field gradients and quadrupole couplings", "method": {"name": "r²SCAN", "program": "dft", "known_error": "These runs use's own PAW data, which differ from the ground state's."}, "notes": ["The gradients are for atoms at rest. Vzz is the tensor's principal value of largest size. A coupling is the size of eQVzz/h, for the isotope's tabulated quadrupole moment Q (Stone, IAEA, INDC(NDS)-0833, 2021). A site's number counts its element's sites in the structure's order.", "Spin–orbit coupling is left out, which can move the gradients at and beside Au. In our tests it moved some heavy elements' by next to nothing, and Bi's in Bi₂Se₃ by over half."], "caution": "Some of these results are doubtful; see the notes after them.", "values": {"sites": {"Ca": {"Vzz_1e21_V_per_m2": 0.27, "asymmetry": 0.0, "isotope": "43Ca", "quadrupole_coupling_size_MHz": 0.268, "highest_NQR_line_MHz": 0.057}, "Sc": {"Vzz_1e21_V_per_m2": -0.52, "asymmetry": 0.0, "isotope": "45Sc", "quadrupole_coupling_size_MHz": 2.76, "highest_NQR_line_MHz": 0.591}, "Au1": {"Vzz_1e21_V_per_m2": -9.87, "asymmetry": 0.0, "Vzz_axis": "along c (along its bonds to Au and Ca)", "isotope": "197Au", "quadrupole_coupling_size_MHz": 131, "highest_NQR_line_MHz": 65.3}, "Au2": {"Vzz_1e21_V_per_m2": -8.62, "asymmetry": 0.0, "Vzz_axis": "along c (along its bonds to Au and Sc)", "isotope": "197Au", "quadrupole_coupling_size_MHz": 114, "highest_NQR_line_MHz": 57.0}}}, "structure": {"cell": {"a": 3.627, "c": 8.978}, "sites": [["Ca", "1a", 0, 0, 0], ["Sc", "1d", 0.5, 0.5, 0.5], ["Au", "2g", 0, 0, 0.3424], ["Au", "2h", 0.5, 0.5, 0.1761]], "relaxed_in": "r²SCAN", "starting_structure": "a calculated one from the Alexandria database"}, "ground_state": {"method": "r²SCAN", "program": "dft", "energy_above_hull_meV_per_atom": 68, "magnetic_order": "none"}, "notes_on_the_results": {"notes": ["By Löwdin's projections in the DFT code, Au1's d orbitals hold 9.68 electrons, and dxy + dx²−y² − (dxz + dyz)/2 − dz² is 0.00, with z along the axis of Vzz; Au2's d orbitals hold 9.71 electrons, and dxy + dx²−y² − (dxz + dyz)/2 − dz² is +0.03, with z along the axis of Vzz. These counts move charge from anions to cations, so they compare only between sites with like neighbours, and to about 0.03 electron. A positive imbalance makes Vzz more positive, but uneven p orbitals, which aren't counted, often outweigh it.", "The gradient at Au1 and Au2 is less sure than the known error says. Those of linear gold(I) were 11 to 38% too small, and those of square-planar gold(III) up to 1.9 mm/s off, most of all where the measured one is near zero.", "At Ca and Sc, a coarser mesh of k-points may change the gradient by up to a quarter, or by 0.04 × 10²¹ V/m² where it is small."]}, "run_times": {"this_property": ["r²SCAN single point with electric field gradients (6 atoms, 3,380 k-points): 62 s on 4 vCPUs (Intel Xeon).", "r²SCAN single point with electric field gradients on a coarser k-mesh as a check (6 atoms, 1,568 k-points): 15 s on 4 vCPUs (Intel Xeon).", "r²SCAN single point (6 atoms, 726 k-points): 17 s on 4 vCPUs (AMD EPYC).", "Together these used 6.3 vCPU-minutes."]}}